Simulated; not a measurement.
{"formula": "CuMgP2O7", "space_group": "P2_1/c", "property": "relaxed structure and formation energy", "method": {"name": "r²SCAN+U (U = 3 eV on Cu)", "program": "dft", "known_error": "On oxides, oxysalts and halides of mono- and divalent Cu in our tests, each left out of the fit of its elements' energies, it missed measured formation enthalpies by 0.02 eV per atom on average. Its competing phases and elements may have used any of our builds. Put on one zero, their energies agreed within 0.13 meV per atom in nine of ten, but about one magnetic run in fifty ended in another state."}, "notes": ["A learned potential took the relaxation's first steps, and DFT finished it. No distortion of lower symmetry was looked for, except any that an order of spins or orbitals brings, so the crystal may be unstable against one.", "The hull is built from a list of measured and predicted phases of these elements, in the same method. Most of those were relaxed by a learned potential and then loosely by DFT, which in a few left the potential's cell as it was.", "The energies of the metals with a U, and of O₂, F₂ and Cl₂, each have a shift that is fitted to measured formation enthalpies.", "A label such as P1 counts that element's sites, in the structure's order.", "The formation energy is relative to Cu's fitted energy, hcp Mg, black P (measured enthalpies usually start from red P or else from white P, which lies higher) and O₂'s fitted energy.", "In our tests on ten oxides and oxychlorides of divalent Cu, the gap in r²SCAN with a U missed measured ones by 0.4 eV on average, and was from 1.0 too narrow to 0.4 too wide.", "r²SCAN+U can choose the wrong magnetic order, or give one to a crystal that really has none."], "caution": "Some of these results are doubtful; see the notes after them.", "values": {"formation_energy_eV_per_atom": -2.405, "energy_above_hull_meV_per_atom": 0, "band_gap_eV": 2.52, "gap_is_direct": false, "least_direct_gap_eV": 2.55, "density_g_per_cm3": 3.67, "volume_Å3_per_atom": 10.76, "magnetic_order": "antiferromagnetic", "kind_of_order_is_decided_in_this_method": true, "net_moment_μB_per_formula_unit": 0.0, "dimensions_of_bonding": 3, "is_polar": false, "nearest_neighbours_Å": {"P–O": 1.5, "Cu–O": 1.93, "Mg–O": 2.03}, "neighbours": {"Cu": "5 O (4 at 1.93 to 2.00 and 1 at 2.39 Å)", "Mg": "6 O at 2.03 to 2.22 Å [MgO₆ octahedron, angles 76 to 111°]", "P1 and P2": "4 O at 1.50 to 1.60 Å", "O1, O3 and O5": "1 P at 1.53 to 1.54 Å, 1 Cu at 1.95 to 2.00 Å and 1 Mg at 2.06 to 2.22 Å", "O2": "1 P at 1.51 Å, 1 Mg at 2.03 Å and 1 Cu at 2.39 Å", "O4": "2 P at 1.59 and 1.60 Å (140° apart)", "O6": "1 P at 1.50 Å and 1 Cu at 1.93 Å (P–O–Cu 156°)", "O7": "1 P at 1.52 Å and 2 Mg at 2.06 and 2.11 Å"}, "shortest_distances_of_other_pairs_Å": {"Cu–Mg": 3.1, "Mg–Mg": 3.3}, "lowest_mixture_of_other_formulas": [{"formula": "Cu2P2O7", "space_group": "C2/c", "share_of_atoms": 0.5, "formation_energy_eV_per_atom": -1.918, "structure_is_from": "the Materials Project"}, {"formula": "Mg2P2O7", "space_group": "P2_1/c", "share_of_atoms": 0.5, "formation_energy_eV_per_atom": -2.866, "structure_is_from": "the Materials Project"}], "energy_above_that_mixture_meV_per_atom": -12}, "structure": {"cell": {"a": 6.89, "b": 8.227, "c": 9.044, "beta": 112.56}, "sites": [["Cu", "4e", 0.2129, 0.0586, 0.3398], ["Mg", "4e", 0.2633, 0.0686, 0.8912], ["P", "4e", 0.0432, 0.7248, 0.9722], ["P", "4e", 0.4467, 0.7297, 0.2617], ["O", "4e", -0.0044, 0.5887, 0.8474], ["O", "4e", 0.0735, 0.6122, 0.4086], ["O", "4e", 0.1213, 0.2341, 0.4523], ["O", "4e", 0.2549, 0.6634, 0.1083], ["O", "4e", 0.3723, 0.2402, 0.2973], ["O", "4e", 0.3945, 0.6083, 0.813], ["O", "4e", 0.4843, 0.5966, 0.3855]], "relaxed_in": "r²SCAN+U (U = 3 eV on Cu)", "before_relaxation": {"source": "a calculated one from the Alexandria database", "space_group": "P2_1/c", "cell": {"a": 6.961, "b": 8.312, "c": 9.159, "beta": 111.88}, "sites": [["Cu", "4e", 0.2186, 0.0575, 0.3449], ["Mg", "4e", 0.2645, 0.0688, 0.8928], ["P", "4e", 0.0478, 0.7256, 0.9758], ["P", "4e", 0.4467, 0.7299, 0.2627], ["O", "4e", 0.0019, 0.5901, 0.8515], ["O", "4e", 0.0811, 0.6117, 0.4151], ["O", "4e", 0.1207, 0.2344, 0.4517], ["O", "4e", 0.2544, 0.6633, 0.1133], ["O", "4e", 0.3734, 0.2409, 0.2982], ["O", "4e", 0.399, 0.6074, 0.815], ["O", "4e", 0.4845, 0.597, 0.3855]]}}, "notes_on_the_results": {"notes": ["Through its 5 O, Cu shares edges with 2 Mg, and corners with 5 P. Through its 6 O, Mg shares edges with 2 Cu and 1 Mg, and corners with 6 P. Through its 4 O, P1 shares corners with 3 Cu, 3 Mg and 1 P (P–O–P 140°). Through its 4 O, P2 shares corners with 2 Cu, 3 Mg and 1 P (P–O–P 140°).", "Another structure of this formula, one from the Materials Project in space group P-1, lies 1 meV per atom above the crystal, which counts as a tie, and has nearly the same volume.", "Occupations of the d shells' natural orbitals, out of 1 for each spin, with U = 3 eV on Cu: Cu, majority 1.00 × 3, 0.99 × 2 and minority 1.00 × 3, 0.99, 0.27.", "The electrons with a U may settle in several states, and this is the lowest that a search found in this cell.", "The band gap is indirect, from a point near k = (0.27, 0, −0.12) to the zone-boundary point k = (0, 0.5, 0). The least direct gap lies at a point near k = (0.27, 0, −0.12). Here k is in the reciprocal axes of the conventional cell."]}, "run_times": {"relaxation_and_ground_state": ["The learned potential PET-MAD, first guess at the structure, which DFT may not use (44 atoms): 16 s on 4 vCPUs (Intel Xeon).", "r²SCAN+U single point, 23 runs: from 8 s (44 atoms, 24 k-points, light settings) to 1.8 min (44 atoms, 90 k-points, spin-polarised) on 16 vCPUs, summing to 11 min.", "r²SCAN+U search for the lowest filling of the orbitals, 2 runs (44 atoms, 6 k-points, spin-polarised, light settings): 45 s to 8.0 min each on 4 vCPUs (AMD EPYC).", "r²SCAN+U relaxation (44 atoms, 24 k-points, spin-polarised, 7 steps): 87 s on 16 vCPUs (Intel Xeon).", "r²SCAN+U single point with band energies, 2 runs (44 atoms, 90 k-points, spin-polarised): 86 s (bands at 23 k-points) and 2.5 min (bands at 76 k-points) on 16 vCPUs (AMD EPYC).", "Together these used 5.0 vCPU-hours."]}}